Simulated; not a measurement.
{"material": "Zr₂Ga on 6H-SiC(0001)", "family": "contacts to silicon carbide", "design": {"semiconductor": "6H-SiC", "face": "(0001)", "contact": "Zr2Ga"}, "name": "Zr₂Ga on 6H-SiC(0001)", "semiconductor": "6H-SiC", "semiconductor_face": "(0001)", "contact": "Zr2Ga", "contact_structure": "relaxed from COD 1524521", "contact_space_group": "I4/mcm", "spin": "none, so any magnetic order is left out", "terminating_element": null, "segregated_element": null, "method": "Periodic cells of alternating semiconductor and contact, each with two interfaces and its own orientation of the contact, which takes the strain. The learned potential PET-MAD chose each cell's endings and arrangement. Our DFT code then relaxed all but the semiconductor's middle in r²SCAN (PAW, 480 eV). A barrier joins r²SCAN's Fermi level to the bulk's HSE06 band edges through the electrostatic potential in that middle, with spin–orbit coupling in the valence edge. It is the named face's, and the interface energy is the mean of that face's and the opposite one's. The interface energy is against the bulk semiconductor and the strained contact, whose strain energy is the learned potential's, at the chemical potentials given, which are in the middle of any range that is left free, and against the pure element for any added atoms. That with no reservoir has each cell at the potentials that favour it least, of those that the two crystals allow. A relaxation has settled once its forces are under 0.12 eV/Å and the next step promises under 0.03 eV, or once they are under 0.35 eV/Å and two steps have gained under 0.03 eV.", "check_against_measurements": {"summary": "This method failed its comparison with measurements on such contacts. Against 8 published barriers of cleanly laid or reacted contacts on bare 6H-SiC, it was 0.39 eV off (root mean square), and 0.18 eV too high on average. Seven more, on oxygen-covered 3C-SiC, were 0.71 eV too low. Over all 15, the difference between two contacts was 0.51 eV off, which is worse than the 0.41 eV of predicting none, and had the right sign in only 12 of 23 pairs that differ by 0.2 eV or more. Most compounds, and interface energies, are unchecked. The calculated gaps are 0.11 to 0.14 eV under the measured ones in Hara's thesis (Kyoto University). So these values are this method's, and aren't known to be a real contact's.", "properties": {}}, "notes": ["on this polar face the barrier is rough, as the potential's slope in the semiconductor's middle is followed in a straight line to the face", "every interface is clean and at 0 K; the search lets the outer 3 to 4 Å of each crystal mix, which for a reactive metal can take up most or all of the contact, as that may be only 11 Å thick", "the search is short and can miss the lowest arrangement, and the barriers have no image lowering or band bending", "the k-mesh is shifted to leave out the zone's centre, so states at a band's very edge aren't sampled; a negative barrier means that the Fermi level lies in the band, and its size is rough", "VASP supplied the band edges' small steps from the k-mesh to the true extrema, and the spin–orbit shift", "the search could add or remove outer atoms, so the element that meets the contact needn't be the one that usually ends this face"], "caution": "Some of these results are doubtful; see the notes after them.", "electron_barrier_eV": 0.76, "hole_barrier_eV": 2.15, "hse06_band_gap_eV": 2.91, "interface_energy_J_per_m2": 1.13, "interface_energy_with_no_reservoir_J_per_m2": 1.51, "values_are": "means over the cells", "cells_without_a_result": 0, "barrier_standard_error_eV": 0.19, "barrier_standard_error_is": "from the 0.27 eV by which such a contact's cells usually scatter", "chemical_potentials_against_the_elements_eV": {"Si": -0.36, "C": -0.36, "Zr": -0.4, "Ga": -0.81}, "cells": [{"contact_face": "(110)", "contact_strains_percent": [-1.9, -2.7], "area_angstrom2": 24.6, "formula": "C25Ga6Si25Zr14", "electron_barrier_eV": 0.7, "hole_barrier_eV": 2.21, "interface_energy_J_per_m2": 1.06, "rough_electron_barrier_at_the_opposite_face_eV": 0.59, "k_mesh": [6, 6, 1], "largest_force_eV_per_angstrom": 0.059, "relaxation_settled": true, "thickest_mixed_layer_angstrom": 0.0, "contact_atoms": 20, "contact_atoms_over_3.6_angstrom_from_the_semiconductors": 13, "structure_from_the_learned_potential": {"lattice_angstrom": [[0.0, 5.329, 0.0], [-4.615, -2.664, 0.0], [-1.192, -1.825, 36.935]], "species": ["Ga", "Ga", "Zr", "Zr", "Zr", "C", "C", "C", "Si", "Si", "Si", "C", "C", "C", "Si", "Si", "Si", "C", "C", "C", "Si", "Si", "Si", "C", "C", "C", "Si", "Si", "Si", "C", "C", "C", "Si", "Si", "Si", "C", "C", "C", "Si", "Si", "Si", "C", "C", "C", "Si", "Si", "Si", "C", "C", "C", "Si", "Si", "Si", "Si", "C", "Zr", "Zr", "Zr", "Ga", "Ga", "Zr", "Zr", "Zr", "Zr", "Ga", "Ga", "Zr", "Zr", "Zr", "Zr"], "cartesian_positions_angstrom": [[-0.746, 3.974, -14.271], [-3.08, 2.686, -14.27], [-3.086, -0.008, -12.542], [-1.537, 2.64, -12.006], [-0.016, 0.008, -12.007], [-3.075, -1.769, -10.398], [-4.609, 0.885, -10.397], [-1.552, 0.879, -10.389], [-4.585, -0.871, -9.744], [-1.568, -0.876, -9.742], [-3.081, 1.744, -9.742], [-0.002, 1.775, -7.869], [-1.537, 4.438, -7.866], [-3.078, 1.779, -7.867], [-1.539, 2.663, -7.23], [-0.002, -0.001, -7.231], [-3.076, 0.0, -7.227], [-3.078, -0.001, -5.347], [-0.001, 0.0, -5.348], [-1.54, 2.664, -5.348], [-0.001, 1.776, -4.715], [-1.538, 4.44, -4.715], [-3.078, 1.776, -4.715], [0.0, 1.776, -2.831], [-1.538, 4.441, -2.831], [-3.077, 1.776, -2.831], [-1.538, 0.888, -2.204], [-3.077, -1.776, -2.204], [0.0, 3.553, -2.204], [-1.538, 0.888, -0.317], [-3.077, -1.776, -0.317], [0.0, 3.553, -0.317], [-3.077, 0.0, 0.314], [0.0, 0.0, 0.314], [-1.538, 2.664, 0.314], [-3.077, 0.0, 2.206], [0.0, 0.0, 2.206], [-1.538, 2.664, 2.206], [-1.538, 0.888, 2.831], [-3.077, -1.776, 2.831], [0.0, 3.553, 2.831], [-1.539, 0.896, 4.734], [-3.081, -1.785, 4.733], [0.009, 3.554, 4.729], [0.004, 1.783, 5.34], [-1.54, 4.439, 5.316], [-3.076, 1.772, 5.368], [-1.545, 4.438, 7.179], [-4.601, -0.874, 7.251], [-3.08, 1.752, 7.337], [-0.025, 0.01, 7.817], [-1.514, 2.672, 7.871], [-3.048, -0.051, 7.922], [-1.13, 4.358, 9.786], [-2.832, -0.248, 9.785], [-3.25, 2.134, 10.237], [-0.301, 1.976, 10.49], [-2.028, -0.511, 12.11], [-1.957, 2.143, 12.842], [-4.284, 0.836, 12.872], [-4.272, -1.849, 13.829], [-2.682, 0.736, 15.312], [-1.254, 3.586, 15.304], [-4.278, -1.836, 16.808], [-4.275, 0.83, 17.767], [-1.967, 2.162, 17.768], [-1.968, -0.504, 18.765], [-0.385, 2.094, 20.218], [-3.545, 2.234, 20.221], [-1.986, -0.511, 21.789]]}, "structure_relaxed_in_r2scan": {"lattice_angstrom": [[0.0, 5.329, 0.0], [-4.615, -2.664, 0.0], [-1.185, -1.837, 36.846]], "species": ["Ga", "Ga", "Zr", "Zr", "Zr", "C", "C", "C", "Si", "Si", "Si", "C", "C", "C", "Si", "Si", "Si", "C", "C", "C", "Si", "Si", "Si", "C", "C", "C", "Si", "Si", "Si", "C", "C", "C", "Si", "Si", "Si", "C", "C", "C", "Si", "Si", "Si", "C", "C", "C", "Si", "Si", "Si", "C", "C", "C", "Si", "Si", "Si", "Si", "C", "Zr", "Zr", "Zr", "Ga", "Ga", "Zr", "Zr", "Zr", "Zr", "Ga", "Ga", "Zr", "Zr", "Zr", "Zr"], "cartesian_positions_angstrom": [[-0.801, 4.008, -14.296], [-3.086, 2.641, -14.299], [-3.072, 0.002, -12.425], [-1.526, 2.64, -12.048], [-0.016, 0.021, -12.047], [-3.074, -1.77, -10.398], [-4.606, 0.886, -10.397], [-1.549, 0.882, -10.394], [-4.593, -0.875, -9.758], [-1.556, -0.881, -9.758], [-3.08, 1.756, -9.757], [0.0, 1.776, -7.869], [-1.537, 4.44, -7.869], [-3.077, 1.778, -7.868], [-1.538, 2.664, -7.241], [0.0, 0.0, -7.24], [-3.076, 0.0, -7.238], [-3.077, 0.0, -5.345], [0.0, -0.0, -5.346], [-1.538, 2.665, -5.347], [-0.001, 1.776, -4.719], [-1.538, 4.441, -4.719], [-3.076, 1.777, -4.719], [0.0, 1.776, -2.831], [-1.538, 4.441, -2.831], [-3.077, 1.776, -2.831], [-1.538, 0.888, -2.204], [-3.077, -1.776, -2.204], [0.0, 3.553, -2.204], [-1.538, 0.888, -0.317], [-3.077, -1.776, -0.317], [0.0, 3.553, -0.317], [-3.077, 0.0, 0.314], [0.0, 0.0, 0.314], [-1.538, 2.664, 0.314], [-3.077, 0.0, 2.206], [0.0, 0.0, 2.206], [-1.538, 2.664, 2.206], [-1.538, 0.888, 2.831], [-3.077, -1.776, 2.831], [0.0, 3.553, 2.831], [-1.534, 0.892, 4.722], [-3.079, -1.782, 4.72], [0.007, 3.55, 4.715], [0.005, 1.781, 5.354], [-1.536, 4.437, 5.322], [-3.074, 1.771, 5.357], [-1.54, 4.439, 7.173], [-4.595, -0.875, 7.26], [-3.069, 1.756, 7.272], [-0.004, 0.0, 7.842], [-1.525, 2.675, 7.898], [-3.035, -0.03, 7.926], [-1.082, 4.364, 9.828], [-2.78, -0.196, 9.791], [-3.249, 2.155, 10.388], [-0.289, 1.955, 10.522], [-2.03, -0.496, 12.122], [-1.951, 2.163, 12.918], [-4.292, 0.869, 12.912], [-4.254, -1.819, 13.869], [-2.695, 0.728, 15.34], [-1.248, 3.61, 15.329], [-4.274, -1.831, 16.813], [-4.276, 0.835, 17.746], [-1.968, 2.167, 17.731], [-1.966, -0.496, 18.706], [-0.398, 2.098, 20.132], [-3.545, 2.231, 20.134], [-1.958, -0.504, 21.733]]}}, {"contact_face": "(101)", "contact_strains_percent": [1.7, -2.5], "area_angstrom2": 57.4, "formula": "C63Ga12Si72Zr25", "electron_barrier_eV": 0.83, "hole_barrier_eV": 2.08, "interface_energy_J_per_m2": 1.2, "rough_electron_barrier_at_the_opposite_face_eV": 1.54, "k_mesh": [6, 4, 1], "largest_force_eV_per_angstrom": 0.065, "relaxation_settled": true, "thickest_mixed_layer_angstrom": 2.2, "contact_atoms": 37, "contact_atoms_over_3.6_angstrom_from_the_semiconductors": 19, "structure_from_the_learned_potential": {"lattice_angstrom": [[0.0, 5.329, 0.0], [-10.768, -2.664, 0.0], [0.709, 1.126, 38.3]], "species": ["Si", "Zr", "Ga", "Zr", "Zr", "Zr", "Ga", "Zr", "Si", "Si", "Si", "Si", "Si", "Si", "C", "C", "C", "C", "C", "C", "C", "Si", "Si", "Si", "Si", "Si", "Si", "Si", "C", "C", "C", "C", "C", "C", "C", "Si", "Si", "Si", "Si", "Si", "Si", "Si", "C", "C", "C", "C", "C", "C", "C", "Si", "Si", "Si", "Si", "Si", "Si", "Si", "C", "C", "C", "C", "C", "C", "C", "Si", "Si", "Si", "Si", "Si", "Si", "Si", "C", "C", "C", "C", "C", "C", "C", "Si", "Si", "Si", "Si", "Si", "Si", "Si", "C", "C", "C", "C", "C", "C", "C", "Si", "Si", "Si", "Si", "Si", "Si", "Si", "C", "C", "C", "C", "C", "C", "C", "Si", "Si", "Si", "Si", "Si", "Si", "Si", "C", "C", "C", "C", "C", "C", "C", "Si", "Si", "Si", "Si", "Si", "Si", "Si", "C", "C", "C", "C", "C", "C", "C", "Si", "Si", "Si", "Si", "Si", "Si", "Si", "Si", "Si", "Zr", "Zr", "Ga", "Ga", "Zr", "Zr", "Zr", "Zr", "Ga", "Ga", "Zr", "Zr", "Zr", "Zr", "Ga", "Ga", "Zr", "Zr", "Zr", "Zr", "Ga", "Ga", "Zr", "Zr", "Zr", "Zr", "Ga", "Ga", "Zr", "Zr"], "cartesian_positions_angstrom": [[-3.176, 0.153, -14.937], [-0.319, 0.476, -14.731], [-8.656, 1.819, -14.704], [-5.715, 1.6, -14.493], [-2.629, 2.674, -14.305], [-7.854, -0.803, -14.262], [-4.993, -1.075, -13.696], [-10.649, 0.697, -12.738], [-4.146, 0.919, -12.297], [-9.25, -2.112, -12.276], [-7.778, 1.035, -12.249], [-1.635, 0.793, -12.242], [-6.69, 3.184, -12.226], [-2.876, 4.031, -12.141], [-4.584, 0.916, -10.422], [-6.196, 3.516, -10.42], [-10.767, 0.881, -10.416], [-9.255, -1.81, -10.374], [-7.687, 0.854, -10.353], [-1.519, 0.916, -10.343], [-3.068, 3.603, -10.338], [-4.639, -0.877, -9.808], [-6.146, 1.752, -9.77], [-10.76, -0.86, -9.766], [-7.72, -0.915, -9.761], [-9.257, 1.742, -9.756], [-3.058, 1.807, -9.753], [-1.488, 4.451, -9.738], [-4.634, -0.885, -7.903], [-6.147, 1.769, -7.881], [-7.698, -0.9, -7.873], [-3.076, 1.786, -7.871], [-9.23, 1.768, -7.862], [-10.764, -0.888, -7.866], [-1.532, 4.446, -7.855], [-3.084, 0.001, -7.251], [-4.618, 2.669, -7.246], [-7.692, 2.655, -7.241], [-6.161, -0.005, -7.243], [-9.232, -0.004, -7.23], [-1.532, 2.667, -7.232], [-10.762, -2.662, -7.228], [-9.23, -0.003, -5.338], [-6.155, -0.001, -5.348], [-7.69, 2.662, -5.345], [-3.083, 0.0, -5.352], [-4.617, 2.667, -5.35], [0.001, 0.0, -5.336], [-1.539, 2.664, -5.34], [-0.0, 1.776, -4.716], [-7.692, -0.89, -4.719], [-9.229, 1.775, -4.718], [-4.617, -0.888, -4.721], [-6.153, 1.776, -4.721], [-1.541, 4.442, -4.721], [-3.079, 1.777, -4.722], [0.0, 1.776, -2.831], [-7.692, -0.888, -2.831], [-9.23, 1.776, -2.831], [-4.615, -0.888, -2.831], [-6.153, 1.776, -2.831], [-1.538, 4.441, -2.831], [-3.077, 1.776, -2.831], [-1.538, 0.888, -2.204], [-9.23, -1.776, -2.204], [0.0, 3.553, -2.204], [-6.153, 3.553, -2.204], [-7.692, 0.888, -2.204], [-3.077, 3.553, -2.204], [-4.615, 0.888, -2.204], [-1.538, 0.888, -0.317], [-9.23, -1.776, -0.317], [0.0, 3.553, -0.317], [-6.153, 3.553, -0.317], [-7.692, 0.888, -0.317], [-3.077, 3.553, -0.317], [-4.615, 0.888, -0.317], [-9.23, 0.0, 0.314], [-6.153, 0.0, 0.314], [-7.692, 2.664, 0.314], [-3.077, 0.0, 0.314], [-4.615, 2.664, 0.314], [0.0, 0.0, 0.314], [-1.538, 2.664, 0.314], [-9.23, 0.0, 2.206], [-6.153, 0.0, 2.206], [-7.692, 2.664, 2.206], [-3.077, 0.0, 2.206], [-4.615, 2.664, 2.206], [0.0, 0.0, 2.206], [-1.538, 2.664, 2.206], [-1.538, 0.888, 2.831], [-9.23, -1.776, 2.831], [0.0, 3.553, 2.831], [-6.153, 3.553, 2.831], [-7.692, 0.888, 2.831], [-3.077, 3.553, 2.831], [-4.615, 0.888, 2.831], [-1.532, 0.887, 4.733], [-9.234, -1.78, 4.726], [-0.003, 3.551, 4.736], [-6.155, 3.562, 4.715], [-7.7, 0.892, 4.718], [-3.07, 3.548, 4.728], [-4.614, 0.888, 4.715], [0.007, 1.775, 5.361], [-7.701, -0.885, 5.338], [-9.235, 1.774, 5.358], [-4.608, -0.888, 5.337], [-6.157, 1.785, 5.318], [-1.539, 4.443, 5.362], [-3.076, 1.766, 5.346], [-6.16, 1.794, 7.184], [-4.604, -0.893, 7.226], [-7.703, -0.879, 7.229], [-3.078, 1.756, 7.245], [-9.234, 1.776, 7.27], [-10.753, -0.883, 7.276], [-1.537, 4.445, 7.278], [-6.151, 0.024, 7.785], [-4.626, 2.649, 7.837], [-7.68, 2.671, 7.853], [-1.547, 2.652, 7.86], [-3.087, -0.012, 7.898], [-10.763, -2.657, 7.898], [-9.214, 0.012, 7.914], [-6.144, 0.051, 9.618], [-4.638, 2.63, 9.714], [-7.665, 2.675, 9.74], [-1.553, 2.644, 9.738], [-10.767, -2.644, 9.843], [-3.101, -0.026, 9.885], [-9.2, 0.026, 9.9], [-4.731, -0.929, 10.294], [-7.574, -0.89, 10.326], [-1.523, 4.4, 10.413], [-3.114, 1.795, 10.434], [-0.017, 1.814, 10.439], [-6.158, 1.758, 10.464], [-9.183, 1.868, 10.462], [-6.198, -0.984, 12.364], [-0.832, 3.12, 12.454], [-8.887, 0.183, 12.599], [-3.422, 4.481, 12.66], [-8.206, 2.82, 13.085], [-2.818, 1.748, 13.034], [-0.242, 0.333, 13.073], [-5.685, 1.626, 13.389], [-6.375, -0.974, 14.984], [-0.952, 3.064, 15.023], [-9.254, -1.074, 15.141], [-3.82, 3.008, 15.145], [-2.934, 0.332, 15.558], [-8.344, 1.592, 15.621], [-5.67, 1.585, 16.829], [-0.294, 0.261, 16.902], [-10.177, 0.251, 17.368], [-4.799, -1.068, 17.319], [-7.734, -1.2, 17.734], [-2.331, 2.798, 17.713], [-8.33, 1.647, 19.102], [-2.946, 0.28, 19.02], [-0.44, 4.18, 19.449], [-5.844, 0.192, 19.406], [-10.346, -1.144, 19.884], [-4.967, 2.839, 19.791], [-7.698, -1.138, 21.145], [-2.34, 2.727, 21.064], [-1.422, 0.06, 21.556], [-6.763, 1.555, 21.594], [-9.719, 1.401, 22.023], [-4.344, -0.003, 21.828]]}, "structure_relaxed_in_r2scan": {"lattice_angstrom": [[0.0, 5.329, 0.0], [-10.768, -2.664, 0.0], [0.584, 1.183, 38.332]], "species": ["Si", "Zr", "Ga", "Zr", "Zr", "Zr", "Ga", "Zr", "Si", "Si", "Si", "Si", "Si", "Si", "C", "C", "C", "C", "C", "C", "C", "Si", "Si", "Si", "Si", "Si", "Si", "Si", "C", "C", "C", "C", "C", "C", "C", "Si", "Si", "Si", "Si", "Si", "Si", "Si", "C", "C", "C", "C", "C", "C", "C", "Si", "Si", "Si", "Si", "Si", "Si", "Si", "C", "C", "C", "C", "C", "C", "C", "Si", "Si", "Si", "Si", "Si", "Si", "Si", "C", "C", "C", "C", "C", "C", "C", "Si", "Si", "Si", "Si", "Si", "Si", "Si", "C", "C", "C", "C", "C", "C", "C", "Si", "Si", "Si", "Si", "Si", "Si", "Si", "C", "C", "C", "C", "C", "C", "C", "Si", "Si", "Si", "Si", "Si", "Si", "Si", "C", "C", "C", "C", "C", "C", "C", "Si", "Si", "Si", "Si", "Si", "Si", "Si", "C", "C", "C", "C", "C", "C", "C", "Si", "Si", "Si", "Si", "Si", "Si", "Si", "Si", "Si", "Zr", "Zr", "Ga", "Ga", "Zr", "Zr", "Zr", "Zr", "Ga", "Ga", "Zr", "Zr", "Zr", "Zr", "Ga", "Ga", "Zr", "Zr", "Zr", "Zr", "Ga", "Ga", "Zr", "Zr", "Zr", "Zr", "Ga", "Ga", "Zr", "Zr"], "cartesian_positions_angstrom": [[-3.2, 0.161, -14.964], [-0.334, 0.455, -14.691], [-8.635, 1.815, -14.732], [-5.732, 1.606, -14.478], [-2.585, 2.69, -14.311], [-7.867, -0.806, -14.25], [-4.984, -1.071, -13.672], [-10.618, 0.657, -12.762], [-4.19, 0.93, -12.286], [-9.233, -2.101, -12.278], [-7.802, 1.018, -12.246], [-1.706, 0.824, -12.245], [-6.684, 3.174, -12.228], [-2.856, 4.022, -12.142], [-4.585, 0.92, -10.411], [-6.194, 3.518, -10.42], [-10.77, 0.886, -10.414], [-9.256, -1.807, -10.376], [-7.683, 0.86, -10.349], [-1.53, 0.92, -10.351], [-3.07, 3.604, -10.341], [-4.636, -0.875, -9.801], [-6.146, 1.757, -9.762], [-10.767, -0.86, -9.772], [-7.72, -0.912, -9.764], [-9.259, 1.746, -9.757], [-3.058, 1.811, -9.746], [-1.492, 4.456, -9.74], [-4.634, -0.884, -7.897], [-6.148, 1.77, -7.874], [-7.699, -0.898, -7.872], [-3.075, 1.79, -7.865], [-9.229, 1.769, -7.86], [-10.765, -0.889, -7.867], [-1.531, 4.448, -7.854], [-3.082, 0.004, -7.253], [-4.618, 2.67, -7.245], [-7.693, 2.657, -7.242], [-6.161, -0.004, -7.244], [-9.234, -0.004, -7.234], [-1.53, 2.669, -7.234], [-10.762, -2.661, -7.231], [-9.229, -0.003, -5.339], [-6.156, -0.001, -5.347], [-7.69, 2.662, -5.344], [-3.082, 0.001, -5.352], [-4.616, 2.668, -5.348], [0.002, 0.001, -5.337], [-1.537, 2.664, -5.34], [0.001, 1.776, -4.718], [-7.692, -0.89, -4.721], [-9.229, 1.775, -4.72], [-4.617, -0.887, -4.722], [-6.153, 1.776, -4.723], [-1.54, 4.442, -4.723], [-3.078, 1.778, -4.724], [0.0, 1.776, -2.831], [-7.692, -0.888, -2.831], [-9.23, 1.776, -2.831], [-4.615, -0.888, -2.831], [-6.153, 1.776, -2.831], [-1.538, 4.441, -2.831], [-3.077, 1.776, -2.831], [-1.538, 0.888, -2.204], [-9.23, -1.776, -2.204], [0.0, 3.553, -2.204], [-6.153, 3.553, -2.204], [-7.692, 0.888, -2.204], [-3.077, 3.553, -2.204], [-4.615, 0.888, -2.204], [-1.538, 0.888, -0.317], [-9.23, -1.776, -0.317], [0.0, 3.553, -0.317], [-6.153, 3.553, -0.317], [-7.692, 0.888, -0.317], [-3.077, 3.553, -0.317], [-4.615, 0.888, -0.317], [-9.23, 0.0, 0.314], [-6.153, 0.0, 0.314], [-7.692, 2.664, 0.314], [-3.077, 0.0, 0.314], [-4.615, 2.664, 0.314], [0.0, 0.0, 0.314], [-1.538, 2.664, 0.314], [-9.23, 0.0, 2.206], [-6.153, 0.0, 2.206], [-7.692, 2.664, 2.206], [-3.077, 0.0, 2.206], [-4.615, 2.664, 2.206], [0.0, 0.0, 2.206], [-1.538, 2.664, 2.206], [-1.538, 0.888, 2.831], [-9.23, -1.776, 2.831], [0.0, 3.553, 2.831], [-6.153, 3.553, 2.831], [-7.692, 0.888, 2.831], [-3.077, 3.553, 2.831], [-4.615, 0.888, 2.831], [-1.527, 0.892, 4.729], [-9.228, -1.777, 4.726], [0.004, 3.554, 4.733], [-6.151, 3.566, 4.714], [-7.693, 0.895, 4.72], [-3.067, 3.556, 4.722], [-4.61, 0.895, 4.712], [0.014, 1.779, 5.359], [-7.694, -0.88, 5.342], [-9.228, 1.777, 5.358], [-4.604, -0.882, 5.333], [-6.15, 1.791, 5.323], [-1.532, 4.448, 5.354], [-3.071, 1.776, 5.34], [-6.146, 1.8, 7.19], [-4.597, -0.882, 7.215], [-7.691, -0.874, 7.234], [-3.067, 1.775, 7.229], [-9.224, 1.784, 7.269], [-10.743, -0.879, 7.272], [-1.527, 4.452, 7.26], [-6.137, 0.031, 7.798], [-4.61, 2.665, 7.845], [-7.668, 2.672, 7.863], [-1.534, 2.665, 7.855], [-3.074, 0.005, 7.877], [-10.758, -2.652, 7.9], [-9.203, 0.02, 7.909], [-6.127, 0.053, 9.632], [-4.612, 2.658, 9.724], [-7.649, 2.674, 9.742], [-1.536, 2.663, 9.727], [-10.756, -2.639, 9.843], [-3.078, 0.01, 9.823], [-9.178, 0.034, 9.905], [-4.688, -0.899, 10.32], [-7.552, -0.897, 10.325], [-1.53, 4.421, 10.426], [-3.093, 1.81, 10.428], [-0.005, 1.821, 10.435], [-6.123, 1.763, 10.497], [-9.169, 1.88, 10.484], [-6.22, -1.086, 12.39], [-0.85, 3.05, 12.476], [-8.909, 0.1, 12.636], [-3.484, 4.294, 12.774], [-8.169, 2.706, 13.147], [-2.76, 1.586, 13.006], [-0.198, 0.239, 13.082], [-5.644, 1.545, 13.41], [-6.324, -1.034, 14.999], [-0.884, 2.978, 15.028], [-9.227, -1.172, 15.161], [-3.792, 2.9, 15.213], [-2.95, 0.236, 15.587], [-8.359, 1.477, 15.664], [-5.677, 1.552, 16.87], [-0.295, 0.231, 16.945], [-10.206, 0.22, 17.439], [-4.811, -1.1, 17.348], [-7.755, -1.226, 17.743], [-2.332, 2.76, 17.727], [-8.39, 1.668, 19.143], [-3.027, 0.293, 19.095], [-0.501, 4.188, 19.474], [-5.9, 0.199, 19.414], [-10.448, -1.147, 19.944], [-5.064, 2.85, 19.825], [-7.785, -1.023, 21.15], [-2.43, 2.81, 21.093], [-1.55, 0.119, 21.596], [-6.882, 1.645, 21.639], [-9.856, 1.456, 22.07], [-4.499, 0.009, 21.872]]}}], "notes_on_the_results": {"notes": ["in 1 of its 2 cells the two crystals have mixed, so the interface isn't abrupt: the barrier there is that of the mixed layer found, and not of the contact's own crystal and face, and the interface energy includes the heat of that reaction, as far as this thin cell and short search let it go", "the search could add or remove atoms at the chemical potentials given, as if from a reservoir, and the interface energy includes what that gained; had the two crystals been their only source, with pure elements left over, the same cells would give 1.51 J/m², or less if those elements reacted in turn"]}, "run_times": ["structure search with the learned potential PET-MAD, 3 runs (70 to 172 atoms): 503 to 836 s each on 16 vCPUs (AMD EPYC).", "r²SCAN relaxation in our DFT code, 2 runs (70 to 172 atoms): 125 to 302 s each on 16 vCPUs (Intel Xeon).", "r²SCAN single point in our DFT code (70 atoms): 151 s on 16 vCPUs (Intel Xeon).", "r²SCAN single point in our DFT code (172 atoms): 264 s on 16 vCPUs (Intel Xeon)."]}